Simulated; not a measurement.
{"formula": "Sn3SbSe2", "space_group": "Pnma", "property": "relaxed structure and formation energy", "method": {"name": "r²SCAN+rVV10", "program": "dft"}, "notes": ["The values with spin–orbit coupling rest on a further run, with no atom moved. All the others leave it out.", "The hull is built from a list of measured and predicted phases of these elements, in the same method. Most of those were relaxed by a learned potential and then loosely by DFT, which in a few left the potential's cell as it was.", "The states at the Fermi level are averaged over about 0.1 eV.", "A label such as Sn1 counts that element's sites, in the structure's order.", "The formation energy is relative to grey Sn, rhombohedral Sb and trigonal Se.", "Our list of phases has no other structure of this formula, so none was compared."], "values": {"formation_energy_eV_per_atom": -0.269, "energy_above_hull_meV_per_atom": 55, "cohesive_energy_eV_per_atom": 3.37, "band_gap_eV": 0.0, "states_at_fermi_level_per_eV_per_atom": 0.35, "unenhanced_sommerfeld_coefficient_mJ_per_K2_per_mol_of_atoms": 0.83, "density_g_per_cm3": 6.29, "volume_Å3_per_atom": 27.99, "magnetic_order": "none", "formation_energy_with_spin_orbit_eV_per_atom": -0.262, "band_gap_with_spin_orbit_eV": 0.0, "states_at_fermi_level_with_spin_orbit_per_eV_per_atom": 0.34, "dimensions_of_bonding": 3, "is_polar": false, "nearest_neighbours_Å": {"Sn–Se": 2.73, "Sn–Sb": 2.96}, "neighbours": {"Sn1": "2 Se at 2.73 and 3.32 Å and 3 Sb (1 at 2.96 and 2 at 3.00 Å) [1 more Se at 3.52 Å]", "Sn2": "4 Se (1 at 2.79, 2 at 2.97 and 1 at 3.33 Å) and 2 Sb at 3.06 and 3.08 Å", "Sn3": "5 Se at 2.90 to 3.13 Å and 1 Sb at 3.07 Å", "Sb": "6 Sn at 2.96 to 3.08 Å [octahedron, angles 83 to 98°]", "Se1": "6 Sn at 2.73 to 3.32 Å [SeSn₆ octahedron, uneven bonds, angles 83 to 95°]", "Se2": "5 Sn (4 at 2.79 to 2.96 and 1 at 3.33 Å)"}, "lowest_mixture_of_other_formulas": [{"formula": "SnSe", "space_group": "Pnma", "share_of_atoms": 0.667, "formation_energy_eV_per_atom": -0.478, "structure_is_from": "the Materials Project"}, {"formula": "SnSb", "space_group": "C2/m", "share_of_atoms": 0.333, "formation_energy_eV_per_atom": -0.014, "structure_is_by_analogy": true}], "energy_above_that_mixture_meV_per_atom": 55}, "structure": {"cell": {"a": 8.787, "b": 5.915, "c": 12.928}, "sites": [["Sn", "4c", 0.0826, 0.25, 0.0897], ["Sn", "4c", 0.1049, 0.25, 0.7435], ["Sn", "4c", 0.1106, 0.25, 0.4193], ["Sb", "4c", 0.3624, 0.25, 0.5839], ["Se", "4c", 0.3724, 0.25, 0.2548], ["Se", "4c", 0.3889, 0.25, 0.9143]], "relaxed_in": "r²SCAN+rVV10", "before_relaxation": {"source": "a calculated one from the Alexandria database", "space_group": "Pnma", "cell": {"a": 8.828, "b": 6.012, "c": 13.024}, "sites": [["Sn", "4c", 0.0919, 0.25, 0.0904], ["Sn", "4c", 0.1068, 0.25, 0.743], ["Sn", "4c", 0.1097, 0.25, 0.4188], ["Sb", "4c", 0.3674, 0.25, 0.5827], ["Se", "4c", 0.3731, 0.25, 0.2533], ["Se", "4c", 0.3847, 0.25, 0.9153]]}}, "notes_on_the_results": {"notes": ["DFT reaches this structure both by itself and after a learned potential has taken the relaxation's first steps. No distortion of lower symmetry was looked for, except any that an order of spins or orbitals brings, so the crystal may be unstable against one.", "Through its 2 Se, Sn1 shares an edge with 1 Sn, and corners with 8 Sn (Sn–Se–Sn 89 to 173°). Through its 4 Se, Sn2 shares edges with 4 Sn, and corners with 10 Sn (Sn–Se–Sn 89 to 174°). Through its 5 Se, Sn3 shares edges with 7 Sn, and corners with 8 Sn (Sn–Se–Sn 90 to 177°). That count leaves out Sb.", "No lower state came from starting with parallel or opposed spins."], "on_the_method": {"known_error": "On compounds with a large volume per atom in our tests, it missed measured formation enthalpies by 0.06 eV per atom and volumes by 1.7% on average. Its competing phases and elements may have used any of our builds. Put on one zero, their energies agreed within 0.13 meV per atom in nine of ten, but about one magnetic run in fifty ended in another state."}}, "run_times": {"relaxation_and_ground_state": ["The learned potential PET-MAD, first guess at the structure, which DFT may not use (24 atoms): 15 s on 4 vCPUs (AMD EPYC).", "r²SCAN+rVV10 single point, 12 runs: from 13 s (24 atoms, 48 k-points, light settings) to 1.8 min (48 atoms, 24 k-points, spin-polarised, light settings) on 16 vCPUs (Intel Xeon), summing to 7.2 min.", "r²SCAN+rVV10 relaxation, 3 runs (24 atoms): from 25 s (24 k-points, 6 steps) to 94 s (60 k-points, 11 steps) on 16 vCPUs (Intel Xeon), summing to 2.7 min.", "r²SCAN+rVV10 single point with band energies (24 atoms, 105 k-points, bands at 87 k-points): 46 s on 16 vCPUs (Intel Xeon).", "r²SCAN+rVV10 single point with density of states (24 atoms, 32 k-points, 256-point k-mesh for the density of states): 38 s on 16 vCPUs (Intel Xeon).", "r²SCAN+rVV10+SOC single point with density of states (24 atoms, 32 k-points, 256-point k-mesh for the density of states): 2.5 min on 16 vCPUs (Intel Xeon).", "Together these used 3.7 vCPU-hours."]}}